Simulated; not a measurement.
{"formula": "YScTe2", "space_group": "Imm2", "property": "band gap", "method": {"name": "HSE06, without phonons or spin–orbit coupling", "program": "dft", "known_error": "In our tests HSE06 left no gap in two magnets that are measured to have one of about 1 eV or more."}, "notes": ["The calculation keeps the crystal's symmetry, so it could miss a gap that needs orbitals or charges to order, or atoms to pair.", "The remaining notes are on the crystal's structure and ground state.", "r²SCAN+rVV10 can give a metal moments that are too large, or that the real one lacks, and can choose the wrong order."], "caution": "The crystal's structure or ground state is in some doubt; see the notes after the results.", "values": {"band_gap_eV": 0.0, "sizes_of_the_largest_moments_within_atomic_spheres_μB": {"Sc": 0.55, "Y": 0.31}}, "structure": {"cell": {"a": 3.947, "b": 4.001, "c": 13.825}, "sites": [["Y", "2a", 0, 0, 0], ["Sc", "2b", 0, 0.5, 0.2531], ["Te", "2a", 0, 0, 0.591], ["Te", "2b", 0, 0.5, 0.8304]], "relaxed_in": "r²SCAN+rVV10", "starting_structure": "a calculated one from the Alexandria database"}, "ground_state": {"method": "r²SCAN+rVV10", "program": "dft", "energy_above_hull_meV_per_atom": 52, "band_gap_eV": 0.0, "band_gap_with_spin_orbit_eV": 0.0, "magnetic_order": "ferromagnetic", "kind_of_order_is_decided_in_this_method": false}, "notes_on_the_results": {"notes": ["Neither spin has a gap at the Fermi level in HSE06.", "The remaining notes are on the crystal's structure and ground state.", "Another structure of this formula, one from OQMD in space group P-3m1, lies 39 meV per atom below the crystal.", "The magnetic order is undecided, since the lowest states are too close to rank with confidence."]}, "run_times": {"this_property": ["HSE06 single point with band energies (4 atoms, 147 k-points, bands at 4 k-points, spin-polarised): 29 s on 16 vCPUs (Intel Xeon)."]}}